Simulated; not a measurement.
{"formula": "Y3Zn4Ge4", "space_group": "Immm", "property": "optical response and colour of a metal", "method": {"name": "r²SCAN", "program": "dft", "known_error": "In our tests on 21 metals, its reflectance near 633 nm missed the measured one by 4 percentage points in the median, but by 19 to 28 in copper, TiN and AuAl₂, and in an earlier test by 38 in VN."}, "notes": ["The spectrum is that of independent particles, without local fields or spin–orbit coupling. The free electrons' damping isn't calculated, but taken as 0.1 eV. The transitions between bands are smeared by 0.1 eV, and their lifetimes, which would smooth peaks and dips, are left out.", "A reflectance is a flat surface's at normal incidence, and the colour is that of its mirror reflection in daylight. They and ε are means over polarisations. The film is free-standing and has that mean ε, and the sunlight is AM1.5G. The sphere is far smaller than the wavelength, and a value for a range is a mean over photon energy. The dip is the lowest clear local minimum from 390 to 750 nm, and its place is only rough.", "The lowest plasmon is taken as the first energy at which ε₁ rises through zero with an ε₂ under 2, or under 5 if that zero is sharp. The strongest peak of energy loss can lie far higher. Over 8 eV ε₁ often grazes zero, so the plasmon can be many eV wide, and another zero could have counted. Its energy hasn't been tested against measurement."], "values": {"unscreened_plasma_energy_of_free_electrons_eV": 3.7, "least_unscreened_plasma_energy_over_polarisations_eV": 3.36, "polarisation_of_plasmon_and_onset": "along c", "lowest_plasmon_eV": 14.97, "interband_onset_eV": null, "reflectance_percent": {"450 nm": 49, "550 nm": 48, "633 nm": 52, "650 nm": 53}, "permittivity_at_633_nm": {"ε1": 3.3, "ε2": 20}, "dip_in_reflectance": {"wavelength_nm": 480, "reflectance_percent": 47}, "interband_ε2": {"0.5 eV": 20, "0.75 eV": 14, "1 eV": 21, "1.25 eV": 25, "1.5 eV": 25, "2 eV": 19, "3 eV": 18, "5 eV": 9.8}, "colour_CIELAB": {"L*": 75, "a*": 2, "b*": 0, "C*": 2}, "sunlight_absorbed_by_an_opaque_piece_percent": 48, "daylight_through_a_10_nm_film_percent": 24, "width_of_hyperbolic_range_eV": 0.0, "absorption_of_a_small_sphere_in_water_um2_per_um3": {"400 to 700 nm": 12, "700 to 1350 nm": 4.4}, "mean_interband_ε2_from_800_to_2500_nm": 20}, "structure": {"cell": {"a": 4.072, "b": 4.151, "c": 24.986}, "sites": [["Y", "2a", 0, 0, 0], ["Y", "4j", 0.5, 0, 0.3578], ["Zn", "4i", 0, 0, 0.2506], ["Zn", "4j", 0.5, 0, 0.0941], ["Ge", "4i", 0, 0, 0.4514], ["Ge", "4j", 0.5, 0, 0.1894]], "relaxed_in": "r²SCAN", "starting_structure": "a calculated one from the Open Quantum Materials Database"}, "ground_state": {"method": "r²SCAN", "program": "dft", "energy_above_hull_meV_per_atom": 47, "magnetic_order": "none"}, "notes_on_the_results": {"notes": ["The free electrons' plasma energy is 3.70 eV (3.4 along a, 3.7 along b and 4.0 along c). The plasmon is given for light polarised along c, where the crystal conducts best. That polarisation's ε₁ first rises through zero at 0.71 eV, but with an ε₂ of 17 that is too damped to count as a plasmon. The lowest zero that is sharp, or has little loss, is the plasmon at 14.97 eV.", "Up to 8 eV, the mean ε₂ of the transitions between bands has a local peak of 25 at 1.6 eV. For light polarised along c, the ε₂ of the transitions between bands is already over 1 at 0.3 eV, the lowest energy that is looked at, so no onset is given. A clear window, in which it stays under 1 just above the plasmon, is looked for only where the plasmon lies under 5 eV.", "At 633 nm, depending on the polarisation, it reflects 52% along a, 50% along b and 53% along c, a contrast of 3 points.", "The absorption of a small sphere of it in water has no strong, clear peak between 0.5 and 5 eV, but rises to 53 μm² per μm³ by 5 eV. The sphere's plasmon needs ε₁ near −3.5 and a small ε₂.", "From 3.03 eV to 3.79 eV, ε₁ is negative for one polarisation and positive for another, and that is the widest of several such stretches. But to count as hyperbolic it has to be larger in size than ε₂ in both, and no such range is 0.05 eV wide. Within that stretch it comes nearest at 3.45 eV, where ε is 3.2 + 16i along a, 1.4 + 16i along b and −3.8 + 19i along c."]}, "run_times": {"this_property": ["r²SCAN single point with independent-particle optics (11 atoms, 288 k-points, 147 bands, k·p interpolation between the k-points): 2.5 min on 4 vCPUs (AMD EPYC)."]}}